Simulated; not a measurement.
{"formula": "In5AlCl8", "space_group": "F-43m", "property": "relaxed structure and formation energy", "method": {"name": "r²SCAN+rVV10", "program": "dft"}, "notes": ["A learned potential took the relaxation's first steps, and DFT finished it. No distortion of lower symmetry was looked for, except any that an order of spins or orbitals brings, so the crystal may be unstable against one.", "The hull is built from a list of measured and predicted phases of these elements, in the same method. Most of those were relaxed by a learned potential and then loosely by DFT, which in a few left the potential's cell as it was.", "A label such as In1 counts that element's sites, in the structure's order.", "The formation energy is relative to fcc In, fcc Al and Cl₂ molecules.", "Our list of phases has no other structure of this formula, so none was compared.", "The gap of a halide in r²SCAN+rVV10 is typically 25 to 35% too narrow, by our tests."], "values": {"formation_energy_eV_per_atom": -1.202, "energy_above_hull_meV_per_atom": 65, "cohesive_energy_eV_per_atom": 3.16, "band_gap_eV": 3.28, "gap_is_direct": false, "least_direct_gap_eV": 3.47, "density_g_per_cm3": 3.09, "volume_Å3_per_atom": 33.92, "magnetic_order": "none", "dimensions_of_bonding": 3, "is_polar": false, "nearest_neighbours_Å": {"Al–Cl": 2.14, "In–Cl": 2.92}, "neighbours": {"In1": "4 Cl at 3.06 Å [InCl₄ tetrahedron]", "In2": "6 Cl (3 at 2.92 and 3 at 3.42 Å)", "Al": "4 Cl at 2.14 Å [AlCl₄ tetrahedron]", "Cl1": "1 Al at 2.14 Å and 3 In at 3.42 Å", "Cl2": "4 In (3 at 2.92 and 1 at 3.06 Å)"}, "lowest_mixture_of_other_formulas": [{"formula": "In7Cl9", "space_group": "Pa-3", "share_of_atoms": 0.508, "formation_energy_eV_per_atom": -1.137, "structure_is_from": "the Materials Project"}, {"formula": "InAlCl4", "space_group": "Pnma", "share_of_atoms": 0.429, "formation_energy_eV_per_atom": -1.608, "structure_is_from": "the Materials Project"}, {"formula": "In", "share_of_atoms": 0.064}], "energy_above_that_mixture_meV_per_atom": 65}, "structure": {"cell": {"a": 12.384}, "sites": [["In", "4a", 0, 0, 0], ["In", "16e", 0.6233, 0.6233, 0.6233], ["Al", "4c", 0.25, 0.25, 0.25], ["Cl", "16e", 0.3497, 0.3497, 0.3497], ["Cl", "16e", 0.8576, 0.8576, 0.8576]], "relaxed_in": "r²SCAN+rVV10", "before_relaxation": {"source": "a calculated one from the Alexandria database", "space_group": "F-43m", "cell": {"a": 12.74}, "sites": [["In", "4a", 0, 0, 0], ["In", "16e", 0.6268, 0.6268, 0.6268], ["Al", "4c", 0.25, 0.25, 0.25], ["Cl", "16e", 0.3479, 0.3479, 0.3479], ["Cl", "16e", 0.8587, 0.8587, 0.8587]]}}, "notes_on_the_results": {"notes": ["Through its 4 Cl, In1 shares corners with 12 In (In–Cl–In 119°). Through its 6 Cl, In2 shares edges with 6 In, and corners with 3 In (In–Cl–In 119°) and 3 Al. Through its 4 Cl, Al shares corners with 12 In.", "No moments survive from a start with parallel spins.", "The band gap is indirect, from W to Γ. The least direct gap lies at L."], "on_the_method": {"known_error": "On compounds with a large volume per atom in our tests, it missed measured formation enthalpies by 0.06 eV per atom and volumes by 1.7% on average. Its competing phases and elements may have used any of our builds. Put on one zero, their energies agreed within 0.13 meV per atom in nine of ten, but about one magnetic run in fifty ended in another state."}}, "run_times": {"relaxation_and_ground_state": ["The learned potential PET-MAD, first guess at the structure, which DFT may not use (14 atoms): 12 s on 4 vCPUs (AMD EPYC).", "r²SCAN+rVV10 single point (14 atoms, 3×3×3 k-mesh, spin-polarised): 26 s on 4 vCPUs (Intel Xeon).", "r²SCAN+rVV10 relaxation (14 atoms, 3×3×3 k-mesh, 6 steps): 37 s on 4 vCPUs (Intel Xeon).", "r²SCAN+rVV10 relaxation (14 atoms, 5×5×5 k-mesh, 2 steps): 5 s on 16 vCPUs (AMD EPYC).", "r²SCAN+rVV10 single point with band energies, 2 runs (14 atoms, 3×3×3 k-mesh): 10 s (bands at 22 k-points) and 15 s (bands at 26 k-points) on 16 vCPUs (Intel Xeon).", "Together these used 13 vCPU-minutes."]}}